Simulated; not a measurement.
{"formula": "Sc3In2Se6", "space_group": "C2/m", "property": "plasma frequency and Fermi velocity", "method": {"name": "r²SCAN+rVV10", "program": "The DFT code and BoltzTraP2 26.3.1", "known_error": "In our tests on 28 metals, its plasma frequencies missed the measured ones by 13% in the median and were mostly too high, most of all in the magnets Fe and FeSn, at 1.7 and 2.6 times the measured."}, "notes": ["BoltzTraP2 interpolated the bands from 227 irreducible k-points. The sums over the Fermi surface are at 300 K, without spin–orbit coupling. The plasma frequency is Drude's, unscreened. All electrons are taken to have one mean free path λ, which isn't calculated. Correlations that make electrons heavier are left out."], "structure": {"cell": {"a": 6.722, "b": 11.636, "c": 7.433, "beta": 107.62}, "sites": [["Sc", "2a", 0, 0, 0], ["Sc", "4g", 0, 0.3322, 0], ["In", "4h", 0, 0.1661, 0.5], ["Se", "4i", 0.2588, 0, 0.7869], ["Se", "8j", 0.2378, 0.168, 0.217]], "relaxed_in": "r²SCAN+rVV10", "starting_structure": "a calculated one from the Alexandria database"}, "values": {"plasma_frequency_eV": 2.2, "rms_fermi_velocity_1e5_m_per_s": 3.97, "resistivity_times_mean_free_path_1e-16_ohm_m2": 43.0, "lowest_plasma_frequency_eV": 1.7, "highest_plasma_frequency_eV": 2.68, "resistivity_times_mean_free_path_along_best_axis_1e-16_ohm_m2": 31.4, "resistivity_times_mean_free_path_along_worst_axis_1e-16_ohm_m2": 65.0}, "ground_state": {"method": "r²SCAN+rVV10", "program": "dft", "energy_above_hull_meV_per_atom": 70, "magnetic_order": "none"}, "notes_on_the_results": {"notes": ["The plasma frequency is 2.68 eV at 2° from the normal to the ab plane, 2.11 at 2° from a and 1.70 along b, with a root mean square of 2.20. On their own k-mesh, these sums have 0.30 states per eV and atom at the Fermi level.", "The resistivity times λ is 31.4 × 10⁻¹⁶ Ω m² at 3° from c, 44.6 at 3° from the normal to the bc plane and 65.0 along b, with a harmonic mean of 43.0."]}, "run_times": {"this_property": ["r²SCAN+rVV10 single point with band energies, 3 runs (11 atoms, 180 k-points): from 12 s (bands at 84 k-points) to 24 s (bands at 320 k-points) on 16 vCPUs (AMD EPYC), summing to 56 s.", "BoltzTraP2, band interpolation and Boltzmann transport, 2 runs (11 atoms, 2 bands): 3 s (84 irreducible k-points) and 3 s (227 irreducible k-points) on 4 vCPUs (AMD EPYC).", "Together these used 15 vCPU-minutes."]}}